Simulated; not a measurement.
{"material": "monolayer GaS on Fe(100)", "family": "contacts to monolayer semiconductors", "design": {"channel": "GaS", "contact": "Fe", "face": "(100)"}, "method": "r²SCAN+rVV10 with PAW at 420 eV and 0.1 eV of Gaussian smearing relaxes one sheet on a slab at least 6.5 Å thick, from a structure that the learned potential PET-MAD has chosen and relaxed. A metal's values are the mean of two thicknesses. The free sheet's band edges are HSE06's, with spin–orbit shifts from r²SCAN in VASP.", "check_against_measurements": {"summary": "Against published spectra of 18 monolayers on clean conductors (such as those of Bruix et al.), hole barriers were 0.20 eV off (root mean square, and 0.64 at worst), and the change from one channel to another 0.13 eV off, while three monolayer transistors' electron barriers (Xing et al. and Liu et al.) were 0.16 to 0.63 eV under the calculated ones. The change from one contact to another is much less sure: in those spectra it was 0.23 eV off, no better than predicting no change (0.20), and in devices, mostly of thicker flakes that were calculated as one sheet, it was 0.34 eV off against 0.42, a gain that rests on one laboratory's series, with only 5 of 14 large calculated changes measured at half their size or more. One more measured contact gave no result, as its relaxation didn't settle. A later comparison, with one spectrum each of MoSSe, WSSe, PtTe₂, phosphorene, arsenene and PbI₂ (such as that of Sakano et al.), was worse: their hole barriers were 0.38 eV off (0.73 for phosphorene), and a change of channel 0.41 eV, against 0.73 for predicting none. Beyond those, only the dichalcogenides of Mo and W, PtSe₂, InSe and GaSe were compared. The other properties, the metallic compounds and most of the other contacts weren't.", "properties": {"electron barrier": {"bar": "missed, with an error of 0.23 eV in a change of contact in spectra, against 0.20 for predicting no change, though it met the bar in devices and, over all the spectra, for a change of channel", "least_change_taken_as_resolved": "0.45 eV"}, "hole barrier": {"bar": "missed, with an error of 0.23 eV in a change of contact in spectra, against 0.20 for predicting no change, though it met the bar in devices and, over all the spectra, for a change of channel", "least_change_taken_as_resolved": "0.45 eV"}}, "failed": {"a barrier's change between two contacts, against spectra": "an error in a change of 0.23 eV, against a bar of 0.40 and 0.20 for predicting no change, though it beat that against devices"}}, "no_result": "The atoms were still rearranging after 8 steps of relaxation.", "run_times": ["starting structure from the learned potential PET-MAD, 2 runs (180 to 200 atoms): 148 to 235 s each on 16 vCPUs (AMD EPYC).", "r²SCAN+rVV10 relaxation in our DFT code, 6 runs (180 to 200 atoms): 5,644 to 6,980 s each on 60 vCPUs (AMD EPYC)."]}